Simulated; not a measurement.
{"formula": "ScTe", "space_group": "P6_3/mmc", "property": "vacancy", "of": {"defect": "Sc vacancy", "charge": 0}, "method": {"name": "r²SCAN+rVV10 supercell, relaxed in a fixed cell", "program": "dft", "known_error": "In 25 pure metals the vacancy's energy was 0.3 eV from the measured one on average and up to 1.1 eV off; no alloy or metallic compound was checked, and of magnetic compounds only two oxides, whose O vacancies were 0.3 and 0.9 eV too high."}, "notes": ["It is in a supercell of 48 atoms that repeats every 10.7 Å.", "In the compound the chemical potential of Sc is at most its element's, and wherever it is lower, the vacancy costs less by as much.", "The values leave out spin–orbit coupling."], "structure": {"cell": {"a": 4.116, "c": 6.901}, "sites": [["Sc", "2a", 0, 0, 0], ["Te", "2c", "1/3", "2/3", 0.25]], "relaxed_in": "r²SCAN+rVV10", "starting_structure": "a calculated one from the Materials Project"}, "values": {"formation_energy_with_its_atom_put_in_its_element_eV": 0.47, "the_same_with_no_atom_moved_eV": 0.51, "element_as": "hcp Sc (space group P6_3/mmc, ferromagnetic in r²SCAN+rVV10, unlike the real metal; the moments lower it by about 40 meV per atom)", "change_of_net_moment_muB": 0.0}, "ground_state": {"method": "r²SCAN+rVV10", "program": "dft", "energy_above_hull_meV_per_atom": 0, "magnetic_order": "none"}, "notes_on_the_results": {"notes": ["Relaxing moves the nearest atoms: 6 Te by 0.04 Å inwards on average; 2 Sc by 0.04 Å inwards on average.", "A learned potential (PET-OMat) gave DFT its first guess, and found no other low minimum by pushing the atoms around this vacancy.", "The remaining notes are on the crystal's structure and ground state.", "Another structure of this formula, a measured one (COD 2018282) in space group P6_3/mmc too but with its atoms arranged differently, lies 17 meV per atom above the crystal."]}, "run_times": {"this_property": ["The learned potential PET-OMat, relaxations of a supercell with a vacancy (47 atoms, 1 defect position): 29 s on 16 vCPUs (Intel Xeon).", "r²SCAN+rVV10 relaxation in a fixed cell, 2 runs (3×3×3 k-mesh): 85 s (47 atoms, 3 steps) and 98 s (48 atoms, 4 steps) on 16 vCPUs (AMD EPYC).", "r²SCAN+rVV10 single point, 5 runs: from 14 s (4 atoms, 1,344 k-points) to 3.6 min (47 atoms, 112 k-points) on 16 vCPUs, summing to 9.2 min.", "r²SCAN+rVV10 single point (4 atoms, 324 k-points): 9 s on 4 vCPUs (Intel Xeon).", "Together these used 3.4 vCPU-hours.", "Its runs, timed or not, include those on the perfect crystal, but not any shared ones behind its element's energy."]}}